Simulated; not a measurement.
{"formula": "BiRuS", "space_group": "P2_1/c", "property": "large polarons", "method": {"name": "r²SCAN, by Fröhlich's model and Feynman's solution of it, from the band masses, the Born charges and the vibrations at Γ", "program": "dft", "known_error": "In our tests on six simple semiconductors and halides, the electrons' coupling lay within 20% of the value that follows from measurements in five (listed by Devreese, arXiv:cond-mat/0004497) and was half of it in CuCl (whose measured phonon we took from memory), and holes, edges of d or f bands and compounds of Pb, Bi or Po weren't tested."}, "notes": ["Spin–orbit coupling is left out. Where an edge is made of the levels of Bi, other than s levels, it can change that carrier's mass severalfold, and the other values change with the mass.", "Masses are in electron masses, at the polar phonons' energy from each band edge, and α is the Fröhlich coupling. The model leaves out short-range forces, which can trap a carrier whatever its α.", "Here k is in the reciprocal vectors of the cell that is given.", "The remaining notes are on the crystal's structure and ground state.", "Without spin–orbit coupling, the gap in r²SCAN of a compound of Pb, Bi or Po can be far wider than the real one, as it is in PbTe and Bi₂Te₃."], "caution": "Some of these results are doubtful; see the notes after them.", "values": {"electron_frohlich_coupling": 0.213, "electron_polaron_binding_meV": 5.9, "electron_polaron_mass_m_e": 0.52, "hole_frohlich_coupling": 0.224, "hole_polaron_binding_meV": 6.3, "hole_polaron_mass_m_e": 0.65, "mean_longitudinal_polar_phonon_meV": 28}, "structure": {"cell": {"a": 6.388, "b": 6.267, "c": 6.367, "beta": 111.98}, "sites": [["Bi", "4e", 0.1489, 0.1317, 0.3689], ["Ru", "4e", 0.3056, 0.52, 0.3053], ["S", "4e", 0.3571, 0.6352, 0.6742]], "relaxed_in": "r²SCAN", "starting_structure": "a guess, made by putting other elements into another crystal's structure, and relaxing or resizing it with learned potentials"}, "ground_state": {"method": "r²SCAN", "program": "dft", "energy_above_hull_meV_per_atom": 0, "magnetic_order": "none"}, "notes_on_the_results": {"notes": ["ε∞ is 25.36 and ε₀ is 36.1, and 1/ε∞ − 1/ε₀, as a mean over directions, is 0.0118. The longitudinal polar modes that screen most lie between 20 and 47 meV.", "Electrons, at a point near k = (0.6, 0.46, −0.4): the conductivity mass is 0.50, and α uses ⟨√m⟩² = 0.65. Summed over the polar modes, α is 0.21, and with a mean phonon of 28 meV the length √(ħ/2mω) is 14.6 Å. The polaron is bound by 5.9 meV, and its mass is 0.52. With the band's anisotropy, the coupling adds to the polaron's mass, to first order, as α = 0.25 would in a round band. By direction and band, the masses run from about 0.28 to 1.9 or more, so one mass stands for them only roughly.", "Holes, at the zone-boundary point k = (0.5, 0, 0): the conductivity mass is 0.63, and α uses ⟨√m⟩² = 0.71. Summed over the polar modes, α is 0.22, and with a mean phonon of 28 meV the length √(ħ/2mω) is 13.8 Å. The polaron is bound by 6.3 meV, and its mass is 0.65. Another valley at a point near k = (0.4, 0.46, −0.55), 0.15 eV further from the gap, is left out.", "Each band within 0.12 eV of an edge is calculated out to 0.4 Å⁻¹ from it, and interpolated smoothly between the calculated directions. The conductivity mass is from the carriers' mean squared speed in those bands, by Boltzmann's weights. Their kT is set to two fifths of the phonons' energy, so that a parabolic band's current would be carried at that energy.", "For the coupling and the range of masses, a band is taken as a parabola in each direction, which understates α and the polaron's mass where it flattens further out. Where it doesn't reach the phonons' energy, the parabola is fitted where it comes nearest to that, and is rough. In the coupling, a split-off band counts by its Boltzmann factor at 300 K, or is left out if it's over 0.04 eV away and flat in some direction. A polaron's mass is the conductivity mass times the factor that Feynman's whole solution gives for the ellipsoid that best fits its band.", "With so narrow a calculated gap, ε∞ and a light band's mass can be far off, and the polarons' values with them."]}, "run_times": {"this_property": ["r²SCAN DFPT Γ-point phonons, permittivity and Born charges with their ground state (12 atoms, 180 k-points, 8×8×8 k-mesh for the density and further k-points of its own for the field's response): 3.5 min on 16 vCPUs (AMD EPYC).", "r²SCAN single point with band energies, 2 runs (12 atoms, 96 k-points): 10 s (bands at 105 k-points) and 35 s (bands at 393 k-points) on 16 vCPUs.", "r²SCAN single point with band energies, 4 runs (12 atoms, 96 k-points): from 13 s (bands at 1 k-point) to 17 s (bands at 17 k-points) on 4 vCPUs (Intel Xeon), summing to 61 s.", "Together these used 73 vCPU-minutes."]}}